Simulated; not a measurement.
{"formula": "SrAm2(PO4)2", "space_group": "R-3m", "property": "orbital make-up of the electronic states", "method": {"name": "r²SCAN, with Löwdin's projections of the states", "program": "our DFT code", "known_error": "In our tests on 61 crystals, our DFT code and VASP agreed within 0.05 eV on a centre and 1 point on a share nine times in ten, but another choice of orbitals often changes a share by 10 to 60% of itself, and typically moves a centre by 0.1 eV, or by 0.3 for an early metal's d and 0.7 for a metal's p."}, "notes": ["Our DFT code projects the states on free atoms' orbitals, made orthogonal by Löwdin's method, and our own script averages over energy, so counts and shares are approximate.", "A shell's centre is the mean energy of the middle 80% of its filled states, over all its element's atoms, and its marks are the means around their 10% and 90% points. Its count includes its share of the bonds, so a formally empty shell has one too.", "What a shell has below the lowest energy that is counted, as in the 2s bands of N, O and F, is left out, so its count can be short.", "Energies are from the valence-band top, and states are counted down to −12 eV. A shell may have gaps between its marks, so its centre is a mean and needn't be a level. Weight in a distant band can pull a mark far out, and the centre too.", "In reality the 5f states of Am are much changed by spin–orbit coupling and by correlation, which are left out, so their figures are only a rough guide.", "The shares of the highest filled and the lowest empty state are means over any states that are degenerate with them. Those within 0.3 eV can differ, since a flatter band nearby can outweigh that state.", "The rest of the states lies in shells that aren't named, such as most elements' outer s, or in no orbital, as between the atoms. At the lowest empty state it is so large that the named shells are a poor description. Most metals' empty p shells aren't projected on, so their neighbours' counts and shares take in part of that weight.", "The empty d shell of Sr is projected on for the shares, and not for the counts.", "The d shells of Sr and Am are wide enough to take in part of the neighbours' states, so their weight in the filled states can be too high.", "The remaining notes are on the crystal's structure and ground state.", "Nearly all the compounds of Am from which the hull is built are copies of like elements' compounds, so a missing competing phase is likelier than usual.", "A partly filled 5f shell has several states in r²SCAN, and a calculation can end in one that is up to 0.1 eV per atom above the lowest, with another gap and another ranking of the magnetic orders. In our tests against measurement, r²SCAN bound trivalent americium too weakly, by about 0.8 eV for each Am atom, and tetravalent by 0.4. So it can make americium divalent where it really isn't.", "The ground state's moments on americium are the spins alone, without the orbital moments that spin–orbit coupling brings. In trivalent americium, the usual kind, the orbital moment cancels the spin, so americium may really have no moment.", "r²SCAN puts the filled 5f levels of americium too high and the empty ones too low, so the real gap may be much wider than r²SCAN's, as it was by 1.5 to 2 eV in our tests of three dioxides.", "With spin–orbit coupling a gap in r²SCAN is usually too narrow, so it needn't be nearer the real one than the gap without.", "r²SCAN can choose the wrong magnetic order, or give one to a crystal that really has none."], "values": {"filled_shells": {"Am 6d": {"electrons_per_atom": 0.9, "centre_eV": -7.06, "lower_mark_eV": -10.1, "upper_mark_eV": -2.4}, "Am 5f": {"electrons_per_atom": 6.9, "centre_eV": -0.28, "lower_mark_eV": -0.6, "upper_mark_eV": -0.1}, "P 3p": {"electrons_per_atom": 1.1, "centre_eV": -9.1, "lower_mark_eV": -9.6, "upper_mark_eV": -7.7}, "O 2p": {"electrons_per_atom": 5.0, "centre_eV": -6.74, "lower_mark_eV": -9.7, "upper_mark_eV": -4.8}}, "shares_within_0.3_eV_of_the_valence_band_top_percent": {"Am 5f": 97, "O 2p": 2, "Am 6d": 1, "the rest": 1}, "shares_within_0.3_eV_of_the_conduction_band_bottom_percent": {"Am 6d": 54, "Am 5f": 7, "P 3p": 3, "O 2p": 2, "Sr 4d": 2, "the rest": 32}, "shares_of_the_highest_filled_state_percent": {"Am 5f": 96, "O 2p": 4}, "shares_of_the_lowest_empty_state_percent": {"Sr 4d": 4, "Am 5f": 4, "Am 6d": 2, "P 3p": 1, "the rest": 88}, "other_spins_edge_below_the_valence_band_top_eV": 4.41, "other_spins_edge_above_the_conduction_band_bottom_eV": 0.61, "top_and_bottom_have_opposite_spins": false}, "structure": {"cell": {"a": 5.412, "c": 19.908}, "sites": [["Sr", "3a", 0, 0, 0], ["Am", "6c", 0, 0, 0.2038], ["P", "6c", 0, 0, 0.4054], ["O", "6c", 0, 0, 0.3286], ["O", "18h", 0.1553, 0.8447, 0.5679]], "relaxed_in": "r²SCAN", "starting_structure": "a guess, made by putting other elements into another crystal's structure, with its cell estimated from like compounds, by learned potentials and a fit to DFT's volumes"}, "ground_state": {"method": "r²SCAN", "program": "our DFT code", "energy_above_hull_meV_per_atom": 26, "magnetic_order": "ferromagnetic"}, "run_times": {"this_property": ["Our DFT code, r²SCAN single point with density of states, 2 runs (13 atoms, 6×6×6 k-mesh, 12×12×12 k-mesh for the density of states, spin-polarised): 27 to 53 s each on 16 vCPUs (Intel Xeon).", "Of these, the runs added for the analysis of the shells (methods run: r²SCAN) used 14 vCPU-minutes.", "Of these, the runs added for the analysis of the band edges (methods run: r²SCAN) used 7.2 vCPU-minutes.", "A calculation may also rest on runs that weren't added for it."]}}